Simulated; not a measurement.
{"formula": "VO2", "space_group": "Pbca", "property": "surface energy and work function", "of": {"face": "(0 1 0)", "termination": "O, with V at 0.88 Å beneath it as cut"}, "method": {"name": "r²SCAN on a slab", "program": "dft", "known_error": "In our r²SCAN tests on four faces of Fe and Ni, work functions were 0.25 to 1.0 eV too low, and Fe's mean surface energy matched measurement; other magnets' are untested."}, "notes": ["The slab was started in the crystal's magnetic order, and no other was tried at the face.", "The surface stress is rough: in our test on one face of a metal, it went from 0.8 to 1.9 N/m with the mesh and the thickness.", "The moments are sizes, for each element's outermost atoms, however deep those lie. Each is within a sphere whose radius is about 0.4 of its atom's shortest bond, so a change in that bond at the face changes the value by that alone.", "The cut breaks 14.8 V–O (1.94 Å) bonds per nm², for the two new faces together.", "The slab's atoms weren't shaken in DFT, so any distortion that orders the orbitals at the face may have been missed. In our tests with a U on six faces whose ions have a choice of orbitals, shaking lowered two surface energies, by 12 and 23%.", "The slab is bare and stoichiometric. A learned potential (PET-OMat) chose its cut and starting positions, from which r²SCAN relaxed it. A reconstruction may have been missed, and no other thickness was tried.", "The remaining notes are on the crystal's structure and ground state.", "A real form can lie above another if it is made at high pressure or temperature. DFT can also misrank two forms, as r²SCAN puts rutile above anatase, and hcp Co above bcc.", "Without a U, r²SCAN can turn an insulating oxide or halide with moments into a metal.", "r²SCAN can give a metal moments that are too large, or that the real one lacks, and can choose the wrong order."], "caution": "Some of these results are doubtful; see the notes after them.", "values": {"surface_energy_J_per_m2": 1.04, "work_function_eV": 5.66, "tensile_surface_stress_averaged_over_directions_N_per_m": -3.1, "outer_atoms_move_out_from_slab_middle_A": {"O": 0.01}, "moment_within_spheres_of_topmost_atoms_μB": {"V": 0.46}, "their_moment_within_spheres_in_the_crystal_μB": {"V": 0.81}}, "measured": ["Measured on VO2 (P21/c): work function 4.81 eV."], "structure": {"cell": {"a": 5.088, "b": 9.044, "c": 5.31}, "sites": [["V", "8c", 0.1473, 0.1288, 0.0922], ["O", "8c", 0.0305, 0.7266, 0.1159], ["O", "8c", 0.1902, 0.5068, 0.3605]], "relaxed_in": "r²SCAN", "starting_structure": "a calculated one from the Materials Project", "slab": {"atoms": 48, "thickness_A": 18.1, "surface_cell": {"a": 5.09, "b": 5.31, "gamma": 90.0}}}, "ground_state": {"method": "r²SCAN", "program": "dft", "energy_above_hull_meV_per_atom": 16, "magnetic_order": "ferromagnetic"}, "notes_on_the_results": {"notes": ["In r²SCAN+U (U = 1 eV on V) the crystal has a gap of 0.36 eV. Here it's relaxed and cut without the U, which our slabs keep only for closed shells, or for magnets with a clear gap. The slab's d or f electrons may still have settled in other orbitals than the crystal's, which isn't checked directly.", "The remaining notes are on the crystal's structure and ground state.", "The crystal lies 16 meV per atom above another structure of this formula, a measured one (COD 1530870) in space group C2/m."]}, "run_times": {"this_property": ["The learned potential PET-OMat, first guess at the structure, which DFT may not use (24 atoms): 8 s on 4 vCPUs (AMD EPYC).", "The learned potential PET-OMat, screening and relaxations of candidate slabs, 3 runs (at most 96 atoms): from 78 s (1 face) to 13 min (12 faces) on 16 vCPUs (AMD EPYC), summing to 16 min.", "r²SCAN relaxation in a fixed cell, 3 runs (spin-polarised, cell with vacuum): from 2.6 min (48 atoms, 56 k-points, 9 steps) to 14 min (96 atoms, 16 k-points, 12 steps) on 16 vCPUs (AMD EPYC), summing to 22 min.", "r²SCAN single point, 6 runs (spin-polarised): from 69 s (24 atoms, 836 k-points) to 11 min (96 atoms, 36 k-points, cell with vacuum) on 16 vCPUs (AMD EPYC), summing to 21 min.", "r²SCAN single point with band energies (96 atoms, 36 k-points, bands at 14 k-points, spin-polarised, cell with vacuum): 11 min on 16 vCPUs (AMD EPYC).", "Together these used 19 vCPU-hours.", "These runs were for 3 cuts of its faces together."]}}